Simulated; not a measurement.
{"formula": "NiPtTe2", "space_group": "P3m1", "property": "optical response and colour of a metal", "method": {"name": "r²SCAN+rVV10", "program": "dft", "known_error": "In our tests on 21 metals, its reflectance near 633 nm missed the measured one by 4 percentage points in the median, but by 19 to 28 in copper, TiN and AuAl₂, and in an earlier test by 38 in VN."}, "notes": ["The spectrum is that of independent particles, without local fields or spin–orbit coupling. The free electrons' damping isn't calculated, but taken as 0.1 eV. The transitions between bands are smeared by 0.1 eV, and their lifetimes, which would smooth peaks and dips, are left out.", "A reflectance is a flat surface's at normal incidence, and the colour is that of its mirror reflection in daylight. They and ε are means over polarisations. The film is free-standing and has that mean ε, and the sunlight is AM1.5G. The sphere is far smaller than the wavelength, and a value for a range is a mean over photon energy. The dip is the lowest clear local minimum from 390 to 750 nm, and its place is only rough.", "Local fields would change ε most for light polarised perpendicular to its layers.", "The lowest plasmon is taken as the first energy at which ε₁ rises through zero with an ε₂ under 2, or under 5 if that zero is sharp. The strongest peak of energy loss can lie far higher. Over 8 eV ε₁ often grazes zero, so the plasmon can be many eV wide, and another zero could have counted. Its energy hasn't been tested against measurement."], "structure": {"cell": {"a": 3.905, "c": 6.789}, "sites": [["Ni", "1a", 0, 0, 0], ["Pt", "1b", "1/3", "2/3", 0.1982], ["Te", "1a", 0, 0, 0.3915], ["Te", "1c", "2/3", "1/3", 0.8498]], "relaxed_in": "r²SCAN+rVV10", "starting_structure": "a calculated one from the Alexandria database"}, "values": {"unscreened_plasma_energy_of_free_electrons_eV": 4.81, "least_unscreened_plasma_energy_over_polarisations_eV": 3.34, "polarisation_of_plasmon_and_onset": "across c", "lowest_plasmon_eV": 17.78, "interband_onset_eV": null, "reflectance_percent": {"450 nm": 30, "550 nm": 57, "633 nm": 55, "650 nm": 55}, "permittivity_at_633_nm": {"ε1": -4.3, "ε2": 17}, "dip_in_reflectance": {"wavelength_nm": 440, "reflectance_percent": 28}, "interband_ε2": {"0.5 eV": 20, "0.75 eV": 19, "1 eV": 23, "1.25 eV": 31, "1.5 eV": 25, "2 eV": 17, "3 eV": 9.1, "5 eV": 5.9}, "plasmonic_quality_−ε1/ε2_at_633_nm": 0.25, "colour_CIELAB": {"L*": 79, "a*": -6, "b*": 23, "C*": 24}, "sunlight_absorbed_by_an_opaque_piece_percent": 44, "daylight_through_a_10_nm_film_percent": 35, "width_of_hyperbolic_range_eV": 0.0, "absorption_of_a_small_sphere_in_water_um2_per_um3": {"400 to 700 nm": 22, "700 to 1350 nm": 5.9}, "mean_interband_ε2_from_800_to_2500_nm": 23}, "ground_state": {"method": "r²SCAN+rVV10", "program": "dft", "energy_above_hull_meV_per_atom": 119, "magnetic_order": "none"}, "notes_on_the_results": {"notes": ["The free electrons' plasma energy is 4.81 eV (5.4 across c and 3.3 along c). The plasmon is given for light polarised across c, where the crystal conducts best. That polarisation's ε₁ first rises through zero at 1.13 eV, but with an ε₂ of 25 that is too damped to count as a plasmon. The lowest zero that is sharp, or has little loss, is the plasmon at 17.78 eV.", "Up to 8 eV, the mean ε₂ of the transitions between bands has local peaks of 32 at 1.3 eV and 10 at 3.2 eV. For light polarised across c, the ε₂ of the transitions between bands is already over 1 at 0.3 eV, the lowest energy that is looked at, so no onset is given. A clear window, in which it stays under 1 just above the plasmon, is looked for only where the plasmon lies under 5 eV.", "At 633 nm, by axis, ε is −6.5 + 19i across c and 0.08 + 12i along c. Depending on the polarisation, it reflects 60% across c and 46% along c, a contrast of 15 points by the unrounded values.", "Between 0.5 and 5 eV, a small sphere of it in water absorbs with its most prominent peak at 2.65 eV, where its cross-section for each volume is 36 μm² per μm³ and ε is −2.8 + 6.6i for the polarisation that absorbs most. By 5 eV that cross-section has risen further, to 70. The sphere's plasmon needs ε₁ near −3.5 and a small ε₂.", "From 4.20 eV to 5.19 eV, ε₁ is negative for one polarisation and positive for another, and that is the widest of several such stretches. But to count as hyperbolic it has to be larger in size than ε₂ in both, and no such range is 0.05 eV wide. Within that stretch it comes nearest at 4.88 eV, where ε is −0.80 + 5.3i across c and 1.1 + 7.4i along c.", "The remaining notes are on the crystal's structure and ground state.", "The crystal's relaxation began in space group Cm with 4 atoms in the primitive cell, and ended within 0.03 Å of the higher symmetry of space group P3m1."]}, "run_times": {"this_property": ["r²SCAN+rVV10 single point with independent-particle optics (4 atoms, 675 k-points, 71 bands, k·p interpolation between the k-points): 2.9 min on 4 vCPUs (Intel Xeon)."]}}